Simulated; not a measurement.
{"formula": "Mg2Au6Sn", "space_group": "C2/m", "property": "plasma frequency and Fermi velocity", "method": {"name": "r²SCAN", "program": "The DFT code and BoltzTraP2 26.3.1", "known_error": "In our tests on 28 metals, its plasma frequencies missed the measured ones by 13% in the median and were mostly too high, most of all in the magnets Fe and FeSn, at 1.7 and 2.6 times the measured."}, "notes": ["BoltzTraP2 interpolated the bands from 9496 irreducible k-points. The sums over the Fermi surface are at 300 K, without spin–orbit coupling. The plasma frequency is Drude's, unscreened. All electrons are taken to have one mean free path λ, which isn't calculated. Correlations that make electrons heavier are left out."], "structure": {"cell": {"a": 4.934, "b": 14.749, "c": 5.139, "beta": 118.47}, "sites": [["Mg", "4g", 0, 0.334, 0], ["Au", "4i", 0.3385, 0, 0.1663], ["Au", "8j", 0.1641, 0.1722, 0.3203], ["Sn", "2c", 0, 0, 0.5]], "relaxed_in": "r²SCAN", "starting_structure": "a calculated one from the Alexandria database"}, "values": {"plasma_frequency_eV": 6.21, "rms_fermi_velocity_1e5_m_per_s": 9.77, "resistivity_times_mean_free_path_1e-16_ohm_m2": 13.2, "lowest_plasma_frequency_eV": 5.97, "highest_plasma_frequency_eV": 6.57, "resistivity_times_mean_free_path_along_best_axis_1e-16_ohm_m2": 11.6, "resistivity_times_mean_free_path_along_worst_axis_1e-16_ohm_m2": 14.2}, "ground_state": {"method": "r²SCAN", "program": "dft", "energy_above_hull_meV_per_atom": 57, "magnetic_order": "none"}, "notes_on_the_results": {"notes": ["The plasma frequency is 6.57 eV at 8° from the normal to the ab plane, 6.08 along b and 5.97 at 8° from a, with a root mean square of 6.21. On their own k-mesh, these sums have 0.28 states per eV and atom at the Fermi level.", "The resistivity times λ is 11.6 × 10⁻¹⁶ Ω m² at 8° from the normal to the ab plane, 14.1 along b and 14.2 at 8° from a, with a harmonic mean of 13.2."]}, "run_times": {"this_property": ["r²SCAN single point with band energies, 20 runs (9 atoms, 320 k-points): from 14 s (bands at 160 k-points) to 35 s (bands at 1,055 k-points) on 16 vCPUs (AMD EPYC), summing to 8.2 min.", "BoltzTraP2, band interpolation and Boltzmann transport, 3 runs (9 atoms, 5 bands): from 12 s (160 irreducible k-points) to 14 s (1,086 irreducible k-points) on 4 vCPUs (AMD EPYC), summing to 38 s.", "BoltzTraP2, band interpolation and Boltzmann transport, 2 runs (9 atoms, 5 bands): 60 s (3,520 irreducible k-points) and 4.7 min (9,496 irreducible k-points) on 32 vCPUs (AMD EPYC).", "Together these used 5.3 vCPU-hours."]}}